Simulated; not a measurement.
{"formula": "LaTaN2", "space_group": "R-3m", "property": "optical response and colour of a metal", "method": {"name": "r²SCAN", "program": "dft", "known_error": "In our tests on 21 metals, its reflectance near 633 nm missed the measured one by 4 percentage points in the median, but by 19 to 28 in copper, TiN and AuAl₂, and in an earlier test by 38 in VN."}, "notes": ["The spectrum is that of independent particles, without local fields or spin–orbit coupling. The free electrons' damping isn't calculated, but taken as 0.1 eV. The transitions between bands are smeared by 0.1 eV, and their lifetimes, which would smooth peaks and dips, are left out.", "A reflectance is a flat surface's at normal incidence, and the colour is that of its mirror reflection in daylight. They and ε are means over polarisations. The film is free-standing and has that mean ε, and the sunlight is AM1.5G. The sphere is far smaller than the wavelength, and a value for a range is a mean over photon energy. The dip is the lowest clear local minimum from 390 to 750 nm, and its place is only rough.", "r²SCAN misplaces the f levels of La, so the transitions from or to them are unreliable.", "The lowest plasmon is taken as the first energy at which ε₁ rises through zero with an ε₂ under 2, or under 5 if that zero is sharp. The strongest peak of energy loss can lie far higher."], "values": {"unscreened_plasma_energy_of_free_electrons_eV": 5.5, "least_unscreened_plasma_energy_over_polarisations_eV": 4.78, "polarisation_of_plasmon_and_onset": "along c", "lowest_plasmon_eV": 2.73, "interband_onset_eV": null, "width_of_clear_window_above_plasmon_eV": 0.15, "reflectance_percent": {"450 nm": 29, "550 nm": 70, "633 nm": 78, "650 nm": 78}, "permittivity_at_633_nm": {"ε1": -12, "ε2": 9.0}, "dip_in_reflectance": {"wavelength_nm": 400, "reflectance_percent": 21}, "interband_ε2": {"0.5 eV": 54, "0.75 eV": 24, "1 eV": 22, "1.25 eV": 21, "1.5 eV": 24, "2 eV": 7.9, "3 eV": 3.8, "5 eV": 4.7}, "plasmonic_quality_−ε1/ε2_at_633_nm": 1.3, "colour_CIELAB": {"L*": 86, "a*": -5, "b*": 37, "C*": 37}, "sunlight_absorbed_by_an_opaque_piece_percent": 32, "daylight_through_a_10_nm_film_percent": 50, "width_of_hyperbolic_range_eV": 0.0, "absorption_of_a_small_sphere_in_water_um2_per_um3": {"400 to 700 nm": 38, "700 to 1350 nm": 3.7}, "mean_interband_ε2_from_800_to_2500_nm": 25}, "structure": {"cell": {"a": 3.255, "c": 17.569}, "sites": [["La", "3a", 0, 0, 0], ["Ta", "3b", 0, 0, 0.5], ["N", "6c", 0, 0, 0.2296]], "relaxed_in": "r²SCAN", "starting_structure": "a calculated one from the Alexandria database"}, "ground_state": {"method": "r²SCAN", "program": "dft", "energy_above_hull_meV_per_atom": 119, "magnetic_order": "none"}, "notes_on_the_results": {"notes": ["The free electrons' plasma energy is 5.50 eV (4.8 across c and 6.7 along c). The plasmon is given for light polarised along c, where the crystal conducts best. With the transitions between bands, the lowest plasmon lies at 2.73 eV, where that polarisation's ε₁ rises through zero and ε₂, with the free electrons' part, is 1.1. By axis, the lowest plasmons are: none under 8 eV (a zero at 2.90 eV is too damped) across c and 2.73 eV along c.", "For light polarised along c, the ε₂ of the transitions between bands is already over 1 at 0.3 eV, the lowest energy that is looked at, so no onset is given. But it falls under 1 higher up. Counting only energies below 5 eV, it stays there longest from 2.25 eV, and that stretch ends at 2.88 eV. It stays under 1 from the plasmon up to 2.88 eV, which is a clear window of 0.15 eV.", "At 633 nm, by axis, ε is −14 + 13i across c and −7.9 + 1.9i along c. Depending on the polarisation, it reflects 73% across c and 86% along c, a contrast of 13 points.", "Between 0.5 and 5 eV, a small sphere of it in water absorbs with its most prominent peak at 2.32 eV, where its cross-section for each volume is 80 μm² per μm³ and ε is −3.3 + 1.3i for the polarisation that absorbs most. The sphere's plasmon needs ε₁ near −3.5 and a small ε₂.", "From 2.74 eV to 2.89 eV, ε₁ is negative for one polarisation and positive for another. But to count as hyperbolic it has to be larger in size than ε₂ in both, and no such range is 0.05 eV wide. Within that stretch it comes nearest at 2.77 eV, where ε is −1.0 + 5.1i across c and 0.27 + 1.1i along c.", "The remaining notes are on the crystal's structure and ground state.", "Another structure of this formula, one from Alexandria in space group Pnma, lies 65 meV per atom below the crystal."]}, "run_times": {"this_property": ["r²SCAN single point with independent-particle optics (4 atoms, 1,323 k-points, 54 bands, k·p interpolation between the k-points): 54 s on 4 vCPUs (Intel Xeon)."]}}